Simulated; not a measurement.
{"formula": "Sc2Rh5SnGe2", "space_group": "P4/mbm", "property": "relaxed structure and formation energy", "method": {"name": "r²SCAN", "program": "dft", "known_error": "On alloys and other crystals with few anions or none in our tests, it missed measured formation enthalpies by 0.05 eV per atom and volumes by 1.5% on average. Its competing phases and elements may have used any of our builds. Put on one zero, their energies agreed within 0.13 meV per atom in nine of ten, but about one magnetic run in fifty ended in another state."}, "notes": ["A learned potential took the relaxation's first steps, and DFT finished it. No distortion of lower symmetry was looked for, except any that an order of spins or orbitals brings, so the crystal may be unstable against one.", "The values with spin–orbit coupling rest on a further run, with no atom moved. All the others leave it out.", "The hull is built from a list of measured and predicted phases of these elements, in the same method. Most of those were relaxed by a learned potential and then loosely by DFT, which in a few left the potential's cell as it was.", "In our tests the cohesive energies of 22 transition metals missed by 0.4 eV per atom on average, and a compound carries its elements' errors in proportion.", "The states at the Fermi level are averaged over about 0.1 eV.", "A label such as Rh1 counts that element's sites, in the structure's order.", "The formation energy is relative to hcp Sc (ferromagnetic in r²SCAN, unlike the real metal; the moments lower that metal by about 40 meV per Sc atom), fcc Rh, grey Sn and diamond Ge.", "Our list of phases has no other structure of this formula, so none was compared.", "r²SCAN puts grey tin, the reference for Sn, about 0.1 eV per atom too far below white tin, the metal (against the real difference in Mehl et al., arXiv:2010.07168). So a metal's formation energy can be about 0.1 eV too high for each Sn atom, as our fit to measured intermetallics also finds, with a wide scatter. That changes its energy above the hull only where elemental Sn is a competing phase."], "structure": {"cell": {"a": 9.458, "c": 3.603}, "sites": [["Sc", "4g", 0.1734, 0.6734, 0], ["Rh", "2c", 0, 0.5, 0.5], ["Rh", "8j", 0.0715, 0.2089, 0.5], ["Sn", "2a", 0, 0, 0], ["Ge", "4g", 0.3755, 0.8755, 0]], "relaxed_in": "r²SCAN", "before_relaxation": {"source": "a calculated one from the Alexandria database", "space_group": "P4/mbm", "cell": {"a": 9.503, "c": 3.652}, "sites": [["Sc", "4g", 0.1735, 0.6735, 0], ["Rh", "2c", 0, 0.5, 0.5], ["Rh", "8j", 0.0714, 0.2086, 0.5], ["Sn", "2a", 0, 0, 0], ["Ge", "4g", 0.3753, 0.8753, 0]]}}, "values": {"formation_energy_eV_per_atom": -0.82, "energy_above_hull_meV_per_atom": 65, "cohesive_energy_eV_per_atom": 5.45, "band_gap_eV": 0.0, "states_at_fermi_level_per_eV_per_atom": 0.43, "unenhanced_sommerfeld_coefficient_mJ_per_K2_per_mol_of_atoms": 1.02, "density_g_per_cm3": 8.95, "volume_Å3_per_atom": 16.11, "magnetic_order": "none", "formation_energy_with_spin_orbit_eV_per_atom": -0.816, "band_gap_with_spin_orbit_eV": 0.0, "states_at_fermi_level_with_spin_orbit_per_eV_per_atom": 0.44, "dimensions_of_bonding": 3, "is_polar": false, "nearest_neighbours_Å": {"Rh–Ge": 2.45, "Sc–Ge": 2.7, "Rh–Sn": 2.76}, "neighbours": {"Sc": "3 Ge (1 at 2.70 and 2 at 2.86 Å), 10 Rh (2 at 2.94, 4 at 3.03 and 4 at 3.14 Å), 2 Sn at 3.50 Å and 2 Sc at 3.60 Å", "Rh1": "4 Ge at 2.45 Å, 4 Rh at 2.83 Å and 4 Sc at 2.94 Å", "Rh2": "2 Ge at 2.45 Å (95° apart), 2 Sn at 2.76 Å, 4 Rh (1 at 2.83, 1 at 2.94 and 2 at 2.95 Å) and 4 Sc (2 at 3.03 and 2 at 3.14 Å)", "Sn": "8 Rh at 2.76 Å [cube]", "Ge": "6 Rh at 2.45 Å and 3 Sc (1 at 2.70 and 2 at 2.86 Å)"}, "shortest_distances_of_other_pairs_Å": {"Ge–Ge": 3.33, "Sn–Sn": 3.6, "Sn–Ge": 3.74}, "lowest_mixture_of_other_formulas": [{"formula": "ScRh2Sn", "space_group": "I4/mmm", "share_of_atoms": 0.358, "formation_energy_eV_per_atom": -0.942, "structure_is_from": "OQMD"}, {"formula": "ScRh4Ge2", "space_group": "Pnma", "share_of_atoms": 0.332, "formation_energy_eV_per_atom": -0.787, "structure_is_by_analogy": true}, {"formula": "Sc4Rh7Ge6", "space_group": "Im-3m", "share_of_atoms": 0.268, "formation_energy_eV_per_atom": -0.982, "structure_is_from": "the Materials Project"}, {"formula": "Rh2SnGe", "space_group": "P2_1/c", "share_of_atoms": 0.042, "formation_energy_eV_per_atom": -0.553, "structure_is_from": "Alexandria"}], "energy_above_that_mixture_meV_per_atom": 65}, "notes_on_the_results": {"notes": ["No lower state came from starting with parallel or opposed spins."]}, "run_times": {"relaxation_and_ground_state": ["The learned potential PET-MAD, first guess at the structure, which DFT may not use (20 atoms): 11 s on 4 vCPUs (AMD EPYC).", "r²SCAN single point, 5 runs (20 atoms): from 25 s (108 k-points, light settings) to 56 s (108 k-points, spin-polarised, light settings) on 4 vCPUs (Intel Xeon), summing to 3.6 min.", "r²SCAN single point, 6 runs: from 7 s (20 atoms, 108 k-points, spin-polarised, light settings) to 49 s (40 atoms, 54 k-points, spin-polarised, light settings) on 16 vCPUs, summing to 3.0 min.", "r²SCAN relaxation (20 atoms, 112 k-points, 5 steps): 9 s on 16 vCPUs (Intel Xeon).", "r²SCAN single point with band energies (20 atoms, 144 k-points, bands at 96 k-points): 42 s on 16 vCPUs (Intel Xeon).", "r²SCAN single point with density of states (20 atoms, 72 k-points, 576-point k-mesh for the density of states): 21 s on 16 vCPUs (Intel Xeon).", "r²SCAN+SOC single point with density of states (20 atoms, 72 k-points, 576-point k-mesh for the density of states): 77 s on 16 vCPUs (Intel Xeon).", "Together these used 1.7 vCPU-hours."]}}